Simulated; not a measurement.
{"formula": "CoMnFe(PO4)3", "space_group": "Pm", "property": "relaxed structure and formation energy", "method": {"name": "r²SCAN+U (U = 2.3 eV on Co, 1.7 eV on Mn and 2.5 eV on Fe)", "program": "dft", "known_error": "On oxides and halides with a U in our tests, it missed measured formation enthalpies by 0.03 eV per atom and volumes by 1% on average. Its competing phases and elements may have used any of our builds. Put on one zero, their energies agreed within 0.13 meV per atom in nine of ten, but about one magnetic run in fifty ended in another state."}, "notes": ["A learned potential took the relaxation's first steps, and DFT finished it. No distortion of lower symmetry was looked for, except any that an order of spins or orbitals brings, so the crystal may be unstable against one.", "The hull is built from a list of measured and predicted phases of these elements, in the same method. Most of those were relaxed by a learned potential and then loosely by DFT, which in a few left the potential's cell as it was.", "The energies of the metals with a U, and of O₂, F₂ and Cl₂, each have a shift that is fitted to measured formation enthalpies.", "A label such as Co1 counts that element's sites, in the structure's order.", "The formation energy is relative to Co's fitted energy, Mn's fitted energy, Fe's fitted energy, black P (measured enthalpies usually start from red P or else from white P, which lies higher) and O₂'s fitted energy.", "In our tests on oxides, the gap in r²SCAN with a U missed measured ones by 0.5 eV on average, and was about as often too wide as too narrow.", "r²SCAN+U can choose the wrong magnetic order, or give one to a crystal that really has none."], "caution": "Some of these results are doubtful; see the notes after them.", "values": {"formation_energy_eV_per_atom": -2.138, "energy_above_hull_meV_per_atom": 30, "band_gap_eV": 0.98, "gap_is_direct": false, "least_direct_gap_eV": 1.02, "density_g_per_cm3": 3.69, "volume_Å3_per_atom": 11.36, "magnetic_order": "ferrimagnetic", "kind_of_order_is_decided_in_this_method": false, "net_moment_μB_per_formula_unit": 0.5, "dimensions_of_bonding": 3, "is_polar": true, "nearest_neighbours_Å": {"P–O": 1.51, "Co–O": 1.84, "Mn–O": 1.86, "Fe–O": 1.9}, "neighbours": {"Co1, Co2 and Co3": "6 O (2 at 1.84 to 1.87 and 4 at 2.10 to 2.14 Å, the nearest two 171 to 172° apart) [CoO₆ octahedron, uneven bonds, angles 68 to 111°]", "Co4": "6 O at 1.86 to 2.10 Å [CoO₆ octahedron, uneven bonds, angles 70 to 111°]", "Mn1, Mn2, Mn3 and Mn4": "6 O (4 at 1.86 to 2.01 and 2 at 2.27 to 2.31 Å) [MnO₆ octahedron, uneven bonds, angles 63 to 121°]", "Fe1, Fe2, Fe3 and Fe4": "6 O at 1.90 to 2.19 Å [FeO₆ octahedron, uneven bonds, angles 66 to 117°]", "P1, P2, P3, P4, P5, P6, P7, P8, P9, P10, P11 and P12": "4 O at 1.51 to 1.56 Å", "O1, O2, O3, O10, O11, O12, O13 and O24": "1 P at 1.52 to 1.54 Å and 1 Co at 1.84 to 1.88 Å (P–O–Co 138 to 142°)", "O4, O9, O14, O15, O17, O21, O22 and O23": "1 P at 1.51 to 1.52 Å and 1 Fe at 1.90 to 1.94 Å (P–O–Fe 134 to 140°)", "O5, O6, O7, O8, O16, O18, O19 and O20": "1 P at 1.52 to 1.54 Å and 1 Mn at 1.86 to 1.89 Å (P–O–Mn 132 to 135°)", "O25, O27, O35 and O36": "1 P at 1.55 to 1.56 Å, 1 Fe at 2.06 to 2.13 Å and 1 Co at 2.11 to 2.14 Å", "O26 and O34": "1 P at 1.55 to 1.56 Å and 2 Co at 2.09 to 2.11 Å", "O28, O29 and O32": "1 P at 1.55 to 1.56 Å and 2 Mn (1 at 1.99 and 1 at 2.27 to 2.28 Å)", "O30": "1 P at 1.56 Å and 2 Fe at 2.03 and 2.19 Å", "O31": "1 P at 1.56 Å, 1 Mn at 2.01 Å and 1 Fe at 2.17 Å", "O33": "1 P at 1.55 Å, 1 Fe at 2.03 Å (P–O–Fe 126°) and 1 Mn at 2.31 Å"}, "shortest_distances_of_other_pairs_Å": {"Mn–Fe": 3.79, "Co–Fe": 3.79, "Co–Co": 3.8, "Fe–Fe": 3.83, "Mn–Mn": 3.83}, "lowest_mixture_of_other_formulas": [{"formula": "Co3Fe4(PO4)6", "space_group": "P-1", "share_of_atoms": 0.514, "formation_energy_eV_per_atom": -2.156, "structure_is_from": "the Materials Project"}, {"formula": "MnPO4", "space_group": "P2_1/c", "share_of_atoms": 0.25, "formation_energy_eV_per_atom": -2.34, "structure_is_by_analogy": true}, {"formula": "MnP2O7", "space_group": "P-1", "share_of_atoms": 0.139, "formation_energy_eV_per_atom": -2.249, "structure_is_from": "the Materials Project"}, {"formula": "Co2P2O7", "space_group": "P2_1/c", "share_of_atoms": 0.076, "formation_energy_eV_per_atom": -2.133, "structure_is_from": "the Materials Project"}, {"formula": "O2", "share_of_atoms": 0.021}], "energy_above_that_mixture_meV_per_atom": 30}, "structure": {"cell": {"a": 9.694, "b": 5.861, "c": 14.403, "beta": 90.25}, "sites": [["Co", "1a", 0.0017, 0, 0.0063], ["Co", "1a", 0.0028, 0, 0.673], ["Co", "1a", 0.0032, 0, 0.3412], ["Co", "1b", 0.0432, 0.5, 0.5071], ["Mn", "1a", 0.4921, 0, 0.7976], ["Mn", "1a", 0.4894, 0, 0.4656], ["Mn", "1b", 0.5573, 0.5, 0.632], ["Mn", "1b", 0.5566, 0.5, 0.3004], ["Fe", "1a", 0.5002, 0, 0.1381], ["Fe", "1b", 0.0452, 0.5, 0.1759], ["Fe", "1b", 0.0481, 0.5, 0.8424], ["Fe", "1b", 0.5531, 0.5, 0.9712], ["P", "1a", 0.1779, 0, 0.1924], ["P", "1a", 0.1784, 0, 0.5275], ["P", "1a", 0.1805, 0, 0.8583], ["P", "1a", 0.6795, 0, 0.6234], ["P", "1a", 0.6817, 0, 0.9562], ["P", "1a", 0.6805, 0, 0.2921], ["P", "1b", 0.367, 0.5, 0.4569], ["P", "1b", 0.3685, 0.5, 0.7883], ["P", "1b", 0.3706, 0.5, 0.1235], ["P", "1b", 0.8684, 0.5, 0.0291], ["P", "1b", 0.8659, 0.5, 0.3623], ["P", "1b", 0.8691, 0.5, 0.6941], ["O", "1a", 0.1517, 0, 0.0879], ["O", "1a", 0.1527, 0, 0.754], ["O", "1a", 0.151, 0, 0.4225], ["O", "1a", 0.3321, 0, 0.2101], ["O", "1a", 0.3346, 0, 0.5427], ["O", "1a", 0.3358, 0, 0.8752], ["O", "1a", 0.6518, 0, 0.3958], ["O", "1a", 0.6538, 0, 0.7278], ["O", "1a", 0.6578, 0, 0.0604], ["O", "1a", 0.8359, 0, 0.6085], ["O", "1a", 0.8354, 0, 0.2764], ["O", "1a", 0.8386, 0, 0.94], ["O", "1b", 0.2108, 0.5, 0.4417], ["O", "1b", 0.2141, 0.5, 0.7698], ["O", "1b", 0.2169, 0.5, 0.107], ["O", "1b", 0.3954, 0.5, 0.5611], ["O", "1b", 0.3946, 0.5, 0.8923], ["O", "1b", 0.3973, 0.5, 0.2283], ["O", "1b", 0.7099, 0.5, 0.3803], ["O", "1b", 0.7133, 0.5, 0.7091], ["O", "1b", 0.7149, 0.5, 0.0486], ["O", "1b", 0.8897, 0.5, 0.2587], ["O", "1b", 0.8942, 0.5, 0.9255], ["O", "1b", 0.8966, 0.5, 0.5897], ["O", "2c", 0.1052, 0.2044, 0.242], ["O", "2c", 0.1093, 0.2049, 0.5772], ["O", "2c", 0.1095, 0.2049, 0.9078], ["O", "2c", 0.4363, 0.2954, 0.4069], ["O", "2c", 0.4404, 0.2951, 0.7394], ["O", "2c", 0.4437, 0.2957, 0.0747], ["O", "2c", 0.6093, 0.2025, 0.241], ["O", "2c", 0.6103, 0.2045, 0.5734], ["O", "2c", 0.6122, 0.2068, 0.908], ["O", "2c", 0.9371, 0.295, 0.4124], ["O", "2c", 0.9389, 0.2958, 0.7444], ["O", "2c", 0.9416, 0.296, 0.079]], "relaxed_in": "r²SCAN+U (U = 2.3 eV on Co, 1.7 eV on Mn and 2.5 eV on Fe)", "before_relaxation": {"source": "a calculated one from the Materials Project", "space_group": "Pm", "cell": {"a": 9.837, "b": 5.985, "c": 14.59, "beta": 90.25}, "sites": [["Co", "1a", 0, 0, 0], ["Co", "1a", 0.0021, 0, 0.6662], ["Co", "1a", 0.0045, 0, 0.3347], ["Co", "1b", 0.0451, 0.5, 0.4998], ["Mn", "1a", 0.4901, 0, 0.8015], ["Mn", "1a", 0.4907, 0, 0.47], ["Mn", "1b", 0.5583, 0.5, 0.6365], ["Mn", "1b", 0.5591, 0.5, 0.3041], ["Fe", "1a", 0.5008, 0, 0.143], ["Fe", "1b", 0.0462, 0.5, 0.1675], ["Fe", "1b", 0.0487, 0.5, 0.8342], ["Fe", "1b", 0.553, 0.5, 0.9761], ["P", "1a", 0.174, 0, 0.1855], ["P", "1a", 0.1749, 0, 0.5199], ["P", "1a", 0.1749, 0, 0.8517], ["P", "1a", 0.6763, 0, 0.6293], ["P", "1a", 0.677, 0, 0.9614], ["P", "1a", 0.6789, 0, 0.2971], ["P", "1b", 0.3726, 0.5, 0.4631], ["P", "1b", 0.3736, 0.5, 0.7949], ["P", "1b", 0.3753, 0.5, 0.1297], ["P", "1b", 0.873, 0.5, 0.0197], ["P", "1b", 0.8732, 0.5, 0.3534], ["P", "1b", 0.8741, 0.5, 0.6848], ["O", "1a", 0.1497, 0, 0.0811], ["O", "1a", 0.1509, 0, 0.7472], ["O", "1a", 0.1523, 0, 0.4149], ["O", "1a", 0.3264, 0, 0.2061], ["O", "1a", 0.3284, 0, 0.5414], ["O", "1a", 0.3277, 0, 0.8739], ["O", "1a", 0.6564, 0, 0.4008], ["O", "1a", 0.6564, 0, 0.7335], ["O", "1a", 0.6567, 0, 0.0654], ["O", "1a", 0.8307, 0, 0.6104], ["O", "1a", 0.8316, 0, 0.2777], ["O", "1a", 0.8323, 0, 0.9421], ["O", "1b", 0.2184, 0.5, 0.4443], ["O", "1b", 0.2214, 0.5, 0.7731], ["O", "1b", 0.2235, 0.5, 0.1099], ["O", "1b", 0.3931, 0.5, 0.5674], ["O", "1b", 0.3952, 0.5, 0.8986], ["O", "1b", 0.3958, 0.5, 0.2344], ["O", "1b", 0.7199, 0.5, 0.3768], ["O", "1b", 0.7214, 0.5, 0.7066], ["O", "1b", 0.7217, 0.5, 0.0431], ["O", "1b", 0.891, 0.5, 0.2496], ["O", "1b", 0.8942, 0.5, 0.9161], ["O", "1b", 0.8967, 0.5, 0.5802], ["O", "2c", 0.1013, 0.2018, 0.2343], ["O", "2c", 0.1044, 0.2022, 0.568], ["O", "2c", 0.1037, 0.2025, 0.8999], ["O", "2c", 0.4445, 0.2995, 0.4143], ["O", "2c", 0.4462, 0.2987, 0.7467], ["O", "2c", 0.4492, 0.2989, 0.0819], ["O", "2c", 0.6044, 0.1977, 0.2466], ["O", "2c", 0.605, 0.2007, 0.5802], ["O", "2c", 0.6073, 0.2046, 0.9149], ["O", "2c", 0.9446, 0.2984, 0.4029], ["O", "2c", 0.9449, 0.2992, 0.7341], ["O", "2c", 0.9469, 0.3, 0.0694]]}}, "notes_on_the_results": {"notes": ["Through its 6 O, Co1 shares an edge with 1 P, and corners with 4 Fe and 4 P. Through their 6 O, Co2 and Co3 each share an edge with 1 P, and corners with 2 Co (Co–O–Co 129 to 130°), 2 Fe and 4 P. Through its 6 O, Co4 shares an edge with 1 P, and corners with 4 Co (Co–O–Co 129 to 130°) and 4 P. Through their 6 O, Mn1 and Mn4 each share an edge with 1 P, and corners with 2 Mn (Mn–O–Mn 128 to 129°), 2 Fe and 4 P. Through their 6 O, Mn2 and Mn3 each share an edge with 1 P, and corners with 4 Mn (Mn–O–Mn 128 to 129°) and 4 P. Through their 6 O, Fe1 and Fe4 each share an edge with 1 P, and corners with 2 Mn, 2 Fe (Fe–O–Fe 130°) and 4 P. Through their 6 O, Fe2 and Fe3 each share an edge with 1 P, and corners with 4 Co and 4 P. Through its 4 O, each P shares edges with 0 to 1 Co, 0 to 1 Mn and 0 to 1 Fe, and corners with 0 to 3 Co, 0 to 3 Mn and 0 to 3 Fe.", "No other structure of this formula was found to lie lower.", "In rougher runs, whose k-points may differ, another magnetic order lies only 3.8 meV per Co or Mn or Fe atom above the one that is given, and has a gap in r²SCAN+U that is about 0.5 eV narrower.", "Occupations of the d shells' natural orbitals, out of 1 for each spin, with U = 2.3 eV on Co and 2.5 eV on Fe and 1.7 eV on Mn: Co1, majority 1.00 × 3, 0.99 × 2 and minority 1.00, 0.31, 0.21, 0.17 × 2; Co2, majority 1.00 × 3, 0.99 × 2 and minority 1.00, 0.31, 0.20, 0.18, 0.16; Co3, majority 1.00 × 3, 0.99 × 2 and minority 1.00, 0.32, 0.19, 0.18, 0.17; Co4, majority 1.00 × 3, 0.99 × 2 and minority 1.00, 0.31, 0.19 × 2, 0.17. Other sites are left out.", "The electrons with a U may settle in several states, and this is the lowest that a search found in this cell.", "The band gap is indirect, from the zone-boundary point k = (0.5, 0, 0) to the zone-boundary point k = (0.5, 0.5, −0.5). Both edges of the gap belong to the majority spin. The least direct gap within one spin lies at the zone-boundary point k = (0.5, 0, −0.5). Here k is in the reciprocal axes of the conventional cell."]}, "run_times": {"relaxation_and_ground_state": ["The learned potential PET-OMat, first guess at the structure, which DFT may not use (72 atoms): 21 s on 4 vCPUs (Intel Xeon).", "r²SCAN+U single point, 59 runs (spin-polarised): from 14 s (72 atoms, 8 k-points, light settings) to 5.8 min (72 atoms, 48 k-points) on 16 vCPUs, summing to 77 min.", "r²SCAN+U search for the lowest filling of the orbitals, 2 runs (72 atoms, 4 k-points, spin-polarised, light settings): 58 s to 6.3 min each on 16 vCPUs.", "r²SCAN+U relaxation, 4 runs (spin-polarised): from 2.0 min (72 atoms, 12 k-points, 7 steps) to 7.9 min (144 atoms, 15 k-points, 7 steps) on 16 vCPUs (Intel Xeon), summing to 18 min.", "r²SCAN+U single point with band energies, 2 runs (72 atoms, 48 k-points, spin-polarised): 9.2 min (bands at 70 k-points) and 9.9 min (bands at 35 k-points) on 16 vCPUs (Intel Xeon).", "Together these used 33 vCPU-hours."]}}